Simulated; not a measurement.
{"formula": "SrMnF5", "space_group": "C2/c", "property": "magnetocrystalline anisotropy and orbital moments", "method": {"name": "r²SCAN with spin–orbit coupling, in the projected form, by second variation, without the spins' canting", "program": "dft", "known_error": "Our tests hardly cover such a crystal, and so don't give its error. r²SCAN has no unique form for spins that can tilt. On 60 random magnets with small cells, in the DFT code but with older PAW data and coarser k-meshes, the spin–orbit part in its multicollinear form, which we trust less, differed from the projected form's by a median of 21%, and had the other sign for 6."}, "notes": ["These values belong to the calculated collinear order, which may well not be the real one, and another order would have others.", "Spin–orbit coupling is added to the collinear state by second variation. In r²SCAN the spin moments within atomic spheres are Mn ±3.21 μB. This calculation leaves out the U, so its moments and gap differ from the ground state's. Without spin–orbit coupling, and on a rough k-mesh, the gap is about 1.6 eV.", "None of the insulators with first-row d³ or high-spin d⁵ ions that we set against measurement had a measured anisotropy over 0.3 meV per magnetic atom. Where the calculated one was larger, PBE and r²SCAN have differed by as much as a factor of two or three.", "The anisotropy is for 0 K, and includes the dipolar energy. We haven't tested the orbital moments against measurements.", "The remaining notes are on the crystal's structure and ground state.", "In our tests on five chlorides and bromides, the gap in r²SCAN with a U was up to 1.5 eV too narrow. We have tested no fluoride, whose gap may be several eV too narrow.", "r²SCAN+U can choose the wrong magnetic order, or give one to a crystal that really has none."], "caution": "Some of these results are doubtful; see the notes after them.", "values": {"anisotropy_constant_MJ_per_m3": 0.64, "anisotropy_energy_meV_per_magnetic_atom": 0.45, "easy_axis": "[−0.01 0 1]", "hard_axis": "[1 0 0.52]", "direction_is_clear_of_the_known_error": null, "orbital_moments_μB": {"spins along [−0.01 0 1]": {"Mn": -0.025}, "spins along b": {"Mn": -0.01}}}, "structure": {"cell": {"a": 9.361, "b": 6.555, "c": 8.163, "beta": 115.99}, "sites": [["Sr", "4e", 0, 0.4528, 0.25], ["Mn", "4a", 0, 0, 0], ["F", "4e", 0, 0.075, 0.25], ["F", "8f", 0.008, 0.2889, 0.9729], ["F", "8f", 0.2166, 0.0124, 0.6103]], "relaxed_in": "r²SCAN+U (U = 1.7 eV on Mn)", "starting_structure": "a calculated one, made by putting other elements into a structure from the Materials Project or the Crystallography Open Database and relaxing it with the learned potential PET-OMat"}, "ground_state": {"method": "r²SCAN+U", "program": "dft", "energy_above_hull_meV_per_atom": 0, "magnetic_order": "antiferromagnetic"}, "notes_on_the_results": {"notes": ["In the calculated order, spins are opposed in all of the Mn–Mn pairs at 4.08 Å and in half at 5.71 Å. The real crystal's pattern can be another.", "These values may be far off, even in sign, since it is an insulator whose Mn has 4 of one spin's d orbitals, and none of the other's, over 80% full.", "The easiest direction comes out as [−0.01 0 1]. Spins along b cost 0.45 meV per magnetic atom more, and along [1 0 0.52], the hardest, 0.80. The barrier between the first two is K = 0.64 MJ/m³.", "In meV per magnetic atom, the energy along b less that along [−0.01 0 1] is made of +0.49 from spin–orbit coupling in second variation and −0.04 from the dipolar fields between the atoms (without a sample's shape). Half the change in each element's spin–orbit energy is Sr +0.00, Mn +0.52, F −0.03. That splits what two elements cause together equally between them, and would add up to the first part if second order were exact.", "Orbital moments are means over a site's atoms, projected on orthogonalised (Löwdin) atomic orbitals, in second variation, and positive where parallel to the atom's spin.", "The dipolar part is summed over the spin density of the run without spin–orbit coupling. It leaves out each atom's field on itself, taking an atom to be all the points that lie nearest to it. With touching spheres as the atoms, it would be −0.02 meV per magnetic atom, in place of −0.04.", "In its projected form, r²SCAN sees the spin density only along the direction that is being tested, so a tilt of the spins away from that direction has no exchange field. Symmetry lets the spins cant when they lie along some of these directions. The projected form leaves out the energy of that canting, which can exceed the whole anisotropy, and reverse its sign. Second variation in the multicollinear form, which includes canting but can also give an ion a false anisotropy, above all one of spin ½, would make the whole energy along b less that along [−0.01 0 1] +0.45 meV per magnetic atom, in place of +0.45.", "The finest k-mesh has 384 points, with a smearing of 0.05 eV. The directions are compared by their free energies at that smearing. The PAW data and the cutoff, of 627 eV, are the defaults of the DFT code."]}, "run_times": {"this_property": ["r²SCAN single point (14 atoms, 48 k-points, spin-polarised): 40 s on 4 vCPUs (Intel Xeon).", "NumPy and SciPy, dipolar sum over the spin density: 17 s on 4 vCPUs (Intel Xeon).", "r²SCAN single point with force-theorem magnetic anisotropy, continued from the converged state, 2 runs (14 atoms, 48 k-points, 384-point k-mesh for the non-self-consistent bands, spin-polarised): 4.1 to 4.5 min each on 4 vCPUs (Intel Xeon).", "Together these used 38 vCPU-minutes."]}}